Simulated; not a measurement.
{"reaction": "[Ce(H₂O)₈]³⁺ + C₅HF₆O₂⁻ ⇌ [Ce(C₅HF₆O₂)(H₂O)₆]²⁺ + 2 H₂O", "what": "Binding of C₅HF₆O₂⁻, to give Ce(III) with 1 × hexafluoroacetylacetonate, at a net charge of +2", "ligand": {"name": "hexafluoroacetylacetonate", "as_a_neutral_molecule": "C₅H₂F₆O₂", "SMILES_without_its_movable_protons,_and_with_its_donors_numbered": "FC(F)(F)C(=[O:1])[CH-:3]C(C(F)(F)F)=[O:2]"}, "about": "An equilibrium in water at 25 °C and infinite dilution, of the sort that decides what wet etches, cleans and polishes dissolve and keep in solution. A complex here has one central atom, and is given in its lowest form found, with whatever number of bound waters that has. Ions and ligands are crossed to fill series, so many of these species would really precipitate, polymerise or react further, or form too slowly to be seen, and none of that is considered.", "series": ["Binding of C₅HF₆O₂⁻, to give M(III) with 1 × hexafluoroacetylacetonate, at a net charge of +2", "Binding of L, with a charge of −1, to give Ce(III) with 1 × L, at a net charge of +2", "Binding of C₅HF₆O₂⁻, to give Ce(III) with n × hexafluoroacetylacetonate, at a net charge of +3 − n"], "method": {"solvent": "There are two models of the water, both inside a continuum. The fuller one gives each solute 12 explicit outer waters, beyond any that are bound to its centre. The other has no outer waters. The continuum has no hydrogen bonds, and hydrates small or highly charged ions too weakly, so without outer waters a reaction that neutralises charge is often too favourable by many powers of ten.", "structures": "The learned potential OrbMol-v2, with a cheap continuum and corrections from DFT, searched the number of bound waters, the donors, the protons' places, the shape and the conformation. The lowest forms were then relaxed in B3LYP-D4 by PySCF, in C-PCM water with SMD's radii, with def2-SVP on H to F, def2-TZVP on heavier atoms (less the main groups' f functions), and diffuse functions on N, chalcogens and halogens. They were ranked by their free energy in ωB97M-V, the main method, less 8 kJ/mol for each bound water, which is our estimate of its gain from outer waters. The lowest was given outer waters, as were any close second and any likely form with one or two more bound waters, which may last only among outer ones. The lowest of those was then taken, by that method and the potential's vibrations, or by DFT's own where those were in doubt. It's used in every method. The model with no outer waters uses the form from which that cluster was begun, which needn't be its own lowest. Except under its clusters, a species is described below as it is with no outer waters.", "outer_waters": "The learned potential searched about 250 arrangements of the outer waters on that form, and B3LYP-D4 relaxed the whole of the likeliest cluster in which the solute keeps its protons and ligands. Its vibrations are from one-sided differences of DFT's forces, less the potential's estimate of their anharmonic error. A solute X has the chemical potential of X(H₂O)₁₂, less that of (H₂O)₁₂ at a twelfth of the liquid's concentration. One minimum so stands for the liquid's many arrangements. Bound waters may come off as it relaxes, which leaves more than 12 outer ones, and those further ones are subtracted at water's own chemical potential. The solute's conformation isn't searched again among the waters, so it may keep an inner hydrogen bond that they would really open. A free ligand, or an ion with only water's ligands, usually has the mean of two or three independent searches. Any CCSD(T) value with outer waters is ωB97M-V's, plus what CCSD(T) changes in the reaction without them, in which each proton is for this counted as H₃O⁺ less H₂O. There is none if a species has another form among the waters.", "free_energies": "All methods share the terms for nuclear motion: a rigid rotor with B3LYP-D4's unscaled harmonic vibrations, from differences of its forces, with Grimme's free-rotor entropy for modes under about 100 cm⁻¹. Small imaginary wavenumbers, which waters' nearly free turns often give, count as real. The terms include the spin's multiplicity and the symmetry number, which for a complex and its clusters is that of its donors on the nearest ideal polyhedron, halved if it's chiral and its ligand isn't. A linear complex has the whole molecule's, if that is larger. Other forms, conformers and orbital degeneracy aren't counted. Solutes are at 1 mol/L, and water is the pure liquid.", "stand_ins": "So it searched again, with a closed-shell element standing in for the centre, for the forms and outer waters of [Ce(H₂O)₈]³⁺, and for the forms and outer waters of [Ce(C₅HF₆O₂)(H₂O)₆]²⁺. DFT relaxed both results with the real element, and the second was taken if it was clearly lower or a new form.", "energies": "Final energies are single points by PySCF, in the def2-TZVPD basis with density fitting, in SMD's continuum of water at 25 °C, with SMD18's radii for Br and I and at least 2 Å for each metal. Elements past Kr have def2's scalar-relativistic core potentials, and there is no other relativity, no spin–orbit coupling and no counterpoise correction. The second continuum is C-PCM, with 1.2 times the van der Waals radii (1.32 Å for H, and at least 2.4 Å for metals) and no surface tensions. The values in a vacuum are on the same structures. There most ions with two or more negative charges don't bind their last electrons, which only the basis holds in. Ce has def2-TZVP, with no diffuse functions. Open shells are unrestricted. Several fillings of the centre's open shell were tried where its levels lie close. ", "water": "With outer waters, a water molecule's chemical potential is the step from (H₂O)₁₂ to (H₂O)₁₃, by the means of about 16 searches of each. Without them, it's that of one molecule in the continuum, at 55.34 mol/L.", "properties": "Charges, spins and Wiberg's bond orders are of ωB97M-V's orbitals in SMD, in intrinsic atomic orbitals that are built on the free atoms' Hartree–Fock orbitals. The frontier levels are that calculation's too, where the lowest empty one is often a diffuse state, and the dipole is about the centre of mass.", "tests": "Of 464 species that were searched again with twice the starts, 13 came out over 14 kJ/mol lower with outer waters, which is 2.5 powers of ten in a constant, and 13 as much higher. The largest fall was 25 kJ/mol. Of 925 searches of outer waters on ions that had several, 1 ended over 25 kJ/mol above their middle one, or the lower of two. Such a stray is left out, but wouldn't be noticed in a complex with a ligand, which nearly always has only one. In 189 reactions with no outer waters, ωB97M-V/def2-QZVPPD was 2.9 kJ/mol from the main method on average (4.2% of their free energies' mean size). In 189 reactions with no outer waters, ωB97M-V by Psi4 was 0.9 kJ/mol from the main method on average (1.3% of their free energies' mean size).", "runs": "The runs below include those on rival forms, whose warnings needn't apply to the forms that are used."}, "results": [{"model": "with 12 outer waters", "equation": "[Ce(H₂O)₈]³⁺ + C₅HF₆O₂⁻ ⇌ [Ce(C₅HF₆O₂)(H₂O)₆]²⁺ + 2 H₂O", "known_error": "Against 553 binding constants that were measured, or follow from measured constants, ωB97M-V's values with 12 outer waters were 2.5 powers of ten off on average (50% of their mean size), with a mean error of +1.8. The other methods' average misses were: PBE0-D3(BJ) 3.3, r²SCAN-D4 2.9, CCSD(T) 2.5 (on 131). Between like-charged cases that differ only in the ion or the ligand, the 2741 changes were off by 67% of their measured mean size, and 92% of the 1754 of a power of ten or more had the right sign. Within one oxidation state, the 2708 changes were off by 67% of their measured mean size, and 92% of the 1736 of a power of ten or more had the right sign. The check of ωB97M-V, whose marks were 2 powers of ten, 50% and 85%, was missed. For the 172 with a ligand that we class, like this one, as binding by two donors, the mean error was +2.3, with a standard deviation of 1.8. For the 51 with this case's charges, the mean error was +0.3, with a standard deviation of 2.1. For the 12 with this ion, the mean error was +1.8, with a standard deviation of 2.0. Too few have this ligand to give an error for those.", "scatter": "Independent searches of one solute's outer waters scatter by about 6 kJ/mol, which here is a standard deviation of about 1.4 in the value.", "log₁₀ K of binding": {"ωB97M-V": 6.5, "PBE0-D3(BJ)": 8.4, "r²SCAN-D4": 7.8}, "agreement": "The 3 methods agree in sign, and span 1.9, or 29% of ωB97M-V's value. They share the structures and the model of the water, whose errors aren't in that spread."}, {"model": "with no outer waters", "equation": "[Ce(H₂O)₈]³⁺ + C₅HF₆O₂⁻ ⇌ [Ce(C₅HF₆O₂)(H₂O)₆]²⁺ + 2 H₂O", "known_error": "Against 553 binding constants that were measured, or follow from measured constants, ωB97M-V's values with no outer waters were 9.3 powers of ten off on average (185% of their mean size), with a mean error of +9.3. The other methods' average misses were: PBE0-D3(BJ) 10.0, r²SCAN-D4 10.1, LC-ωPBE-D3(BJ) 10.4, CCSD(T) 9.1 (on 188). Between like-charged cases that differ only in the ion or the ligand, the 2741 changes were off by 121% of their measured mean size, and 93% of the 1754 of a power of ten or more had the right sign. Within one oxidation state, the 2708 changes were off by 120% of their measured mean size, and 93% of the 1736 of a power of ten or more had the right sign. The check of ωB97M-V, whose marks were 2 powers of ten, 50% and 85%, was missed. For the 172 with a ligand that we class, like this one, as binding by two donors, the mean error was +9.8, with a standard deviation of 4.6. For the 51 with this case's charges, the mean error was +10.5, with a standard deviation of 5.4. For the 12 with this ion, the mean error was +8.8, with a standard deviation of 4.4. Too few have this ligand to give an error for those.", "log₁₀ K of binding": {"ωB97M-V": 6.1, "PBE0-D3(BJ)": 6.2, "r²SCAN-D4": 6.8, "LC-ωPBE-D3(BJ)": 6.4}, "agreement": "The 4 methods agree in sign, and span 0.7, or 11% of ωB97M-V's value. They share the structures and the model of the water, whose errors aren't in that spread.", "in_another_continuum": {"ωB97M-V in C-PCM": 10.2}}], "free_energy's_parts_kJ_per_mol": {"ωB97M-V energy in a vacuum": -1049.2, "ωB97M-V SMD solvation": 1013.9, "B3LYP-D4 nuclear motion, with spin and symmetry": 0.5, "total with no outer waters": -34.8, "ωB97M-V change to the model with outer waters": -2.4, "total with 12 outer waters": -37.3}, "species": [{"species": "[Ce(H₂O)₈]³⁺", "spin": "doublet", "spins_tried": ["doublet"], "ωB97M-V_⟨S²⟩": 0.75, "coordination_number": 8, "shape": "square antiprismatic", "bonds_to_the_centre": [{"donor": "H₂O", "B3LYP-D4_lengths_Å": [2.553, 2.557, 2.558, 2.562, 2.57, 2.571, 2.587, 2.587], "ωB97M-V_bond_orders": [0.32, 0.32, 0.32, 0.32, 0.31, 0.31, 0.3, 0.3]}], "ωB97M-V_charges_e": {"Ce": 1.59, "H₂O, on average": 0.18}, "ωB97M-V_spin_on_the_centre": 1.0, "most_positive_proton": {"on": "O", "ωB97M-V_charge_e": 0.432, "B3LYP-D4_bond_length_Å": 0.971}, "ωB97M-V_levels_eV": {"highest filled": -9.406, "lowest empty": 0.148}, "ωB97M-V_dipole_D": 0.64, "ωB97M-V_SMD_solvation_energy_kJ_per_mol": -1853.2, "B3LYP-D4_zero_point_energy_kJ_per_mol": 493.0, "symmetry_number": 8, "searched": {"relaxations by the learned potential": 528, "constitutions ranked by DFT": 22, "forms that DFT began to relax": 13}, "other_forms": [{"form": "[Ce(H₂O)₉]³⁺", "spin": "doublet", "shape": "tricapped trigonal prismatic", "donors": {"H₂O": 9}, "free_energy_above_it_with_no_outer_waters_kJ_per_mol": {"ωB97M-V": -2.5, "PBE0-D3(BJ)": 3.0, "r²SCAN-D4": -5.6, "LC-ωPBE-D3(BJ)": 4.5}}, {"form": "[Ce(H₂O)₇]³⁺", "spin": "doublet", "shape": "capped octahedral", "donors": {"H₂O": 7}, "free_energy_above_it_with_no_outer_waters_kJ_per_mol": {"ωB97M-V": 10.2, "PBE0-D3(BJ)": 6.1, "r²SCAN-D4": 14.4, "LC-ωPBE-D3(BJ)": 4.2}}], "forms_compared_with_outer_waters": {"about": "Each is from its own search, and as DFT left it. ", "forms": [{"form": "[Ce(H₂O)₈]³⁺", "spin": "doublet", "shape": "square antiprismatic", "donors": {"H₂O": 8}}, {"form": "[Ce(H₂O)₉]³⁺", "spin": "doublet", "shape": "capped square antiprismatic", "donors": {"H₂O": 9}}]}, "its_clusters_with_outer_waters": [{"hydrogen_bonds_given_to_the_outer_waters": 15, "hydrogen_bonds_taken_from_them": 6, "ωB97M-V_charge_on_them_e": 0.63, "B3LYP-D4_bonds_to_the_centre_Å": {"H₂O": [2.527, 2.54, 2.597, 2.598, 2.6, 2.601, 2.615, 2.618]}, "ωB97M-V_chemical_potential_less_that_with_no_outer_waters_kJ_per_mol": -4.1}, {"hydrogen_bonds_given_to_the_outer_waters": 15, "hydrogen_bonds_taken_from_them": 2, "ωB97M-V_charge_on_them_e": 0.85, "B3LYP-D4_bonds_to_the_centre_Å": {"H₂O": [2.527, 2.531, 2.538, 2.554, 2.568, 2.568, 2.625, 2.665]}, "ωB97M-V_chemical_potential_less_that_with_no_outer_waters_kJ_per_mol": -20.2}]}, {"species": "C₅HF₆O₂⁻", "spin": "singlet", "ωB97M-V_most_negative_donor's_charge_e": -0.64, "ωB97M-V_levels_eV": {"highest filled": -8.718, "lowest empty": 0.54}, "ωB97M-V_dipole_D": 7.58, "ωB97M-V_SMD_solvation_energy_kJ_per_mol": -195.6, "B3LYP-D4_zero_point_energy_kJ_per_mol": 166.1, "symmetry_number": 1, "searched": {"relaxations by the learned potential": 176, "constitutions ranked by DFT": 1, "forms that DFT began to relax": 5}, "its_clusters_with_outer_waters": [{"hydrogen_bonds_given_to_the_outer_waters": 0, "hydrogen_bonds_taken_from_them": 4, "ωB97M-V_charge_on_them_e": -0.23, "ωB97M-V_chemical_potential_less_that_with_no_outer_waters_kJ_per_mol": 13.3}, {"hydrogen_bonds_given_to_the_outer_waters": 0, "hydrogen_bonds_taken_from_them": 4, "ωB97M-V_charge_on_them_e": -0.21, "ωB97M-V_chemical_potential_less_that_with_no_outer_waters_kJ_per_mol": 20.0}, {"hydrogen_bonds_given_to_the_outer_waters": 0, "hydrogen_bonds_taken_from_them": 4, "ωB97M-V_charge_on_them_e": -0.23, "ωB97M-V_chemical_potential_less_that_with_no_outer_waters_kJ_per_mol": 8.4}]}, {"species": "[Ce(C₅HF₆O₂)(H₂O)₆]²⁺", "spin": "doublet", "spins_tried": ["doublet"], "ωB97M-V_⟨S²⟩": 0.75, "coordination_number": 8, "shape": "square antiprismatic", "bonds_to_the_centre": [{"donor": "carbonyl O of C₅HF₆O₂", "B3LYP-D4_lengths_Å": [2.471, 2.478], "ωB97M-V_bond_orders": [0.38, 0.38]}, {"donor": "H₂O", "B3LYP-D4_lengths_Å": [2.561, 2.57, 2.571, 2.581, 2.584, 2.59], "ωB97M-V_bond_orders": [0.32, 0.31, 0.31, 0.3, 0.3, 0.3]}], "ωB97M-V_charges_e": {"Ce": 1.52, "C₅HF₆O₂": -0.54, "H₂O, on average": 0.17}, "ωB97M-V_spin_on_the_centre": 1.01, "most_positive_proton": {"on": "O", "ωB97M-V_charge_e": 0.432, "B3LYP-D4_bond_length_Å": 0.971}, "ωB97M-V_levels_eV": {"highest filled": -9.182, "lowest empty": -0.327}, "ωB97M-V_dipole_D": 28.37, "ωB97M-V_SMD_solvation_energy_kJ_per_mol": -973.2, "B3LYP-D4_zero_point_energy_kJ_per_mol": 540.8, "symmetry_number": 1, "searched": {"relaxations by the learned potential": 600, "constitutions ranked by DFT": 40, "forms that DFT began to relax": 19}, "other_forms": [{"form": "[Ce(C₅HF₆O₂)(H₂O)₇]²⁺", "spin": "doublet", "shape": "capped square antiprismatic", "donors": {"carbonyl O of C₅HF₆O₂": 2, "H₂O": 7}, "free_energy_above_it_with_no_outer_waters_kJ_per_mol": {"ωB97M-V": -0.3, "PBE0-D3(BJ)": 6.2, "r²SCAN-D4": 0.3, "LC-ωPBE-D3(BJ)": 6.7}}, {"form": "[Ce(C₅HF₆O₂)(H₂O)₅]²⁺", "spin": "doublet", "shape": "pentagonal bipyramidal", "donors": {"carbonyl O of C₅HF₆O₂": 2, "H₂O": 5}, "free_energy_above_it_with_no_outer_waters_kJ_per_mol": {"ωB97M-V": 13.4, "PBE0-D3(BJ)": 9.0, "r²SCAN-D4": 17.2, "LC-ωPBE-D3(BJ)": 8.0}}], "B3LYP-D4_harmonic_wavenumbers_cm⁻¹": "69i 42i 22 26 32 36 39 45 58 72 75 81 81 87 90 97 102 106 109 110 121 125 130 137 147 156 209 222 234 236 242 246 253 260 265 267 269 275 281 296 316 322 324 356 383 385 390 404 405 408 457 463 510 525 575 584 661 738 746 777 812 826 961 1092 1095 1099 1143 1170 1172 1248 1353 1497 1561 1565 1569 1569 1570 1572 1580 1690 3262 3751 3754 3754 3755 3756 3758 3831 3831 3833 3834 3836 3837", "B3LYP-D4_atoms_Å": "Ce 0.000 0.000 0.000; F -2.366 5.088 -1.823; C -2.551 3.812 -1.455; F -3.396 3.811 -0.403; F -3.173 3.182 -2.467; C -1.244 3.075 -1.075; O -1.399 1.846 -0.880; C -0.067 3.829 -0.966; C 1.146 3.236 -0.591; C 2.411 4.124 -0.514; F 3.344 3.676 -1.377; F 2.946 4.062 0.720; F 2.187 5.416 -0.795; O 1.365 2.038 -0.297; H -0.095 4.893 -1.181; O -2.345 -0.704 0.826; O 1.785 -0.516 -1.777; O 2.106 -0.319 1.457; O -0.494 1.378 2.101; O -1.145 -1.041 -2.076; O 0.211 -2.485 0.621; H -3.017 -0.005 0.780; H -2.741 -1.469 0.379; H 1.894 -1.451 -2.014; H 2.675 -0.202 -1.551; H 2.703 -1.031 1.175; H 2.658 0.479 1.485; H 0.150 2.082 2.285; H -0.605 0.904 2.941; H -2.115 -1.066 -2.042; H -0.875 -1.943 -2.313; H 1.097 -2.881 0.626; H -0.355 -3.117 0.151", "forms_compared_with_outer_waters": {"about": "Each is from its own search, and as DFT left it. Their free energies are by ωB97M-V and the learned potential's vibrations, and are unsure by about 10 kJ/mol. ", "forms": [{"form": "[Ce(C₅HF₆O₂)(H₂O)₆]²⁺", "spin": "doublet", "shape": "square antiprismatic", "donors": {"carbonyl O of C₅HF₆O₂": 2, "H₂O": 6}, "free_energy_kJ_per_mol": 0}, {"form": "[Ce(C₅HF₆O₂)(H₂O)₇]²⁺", "spin": "doublet", "shape": "capped square antiprismatic", "donors": {"carbonyl O of C₅HF₆O₂": 2, "H₂O": 7}, "free_energy_kJ_per_mol": 20}]}, "its_clusters_with_outer_waters": [{"hydrogen_bonds_given_to_the_outer_waters": 11, "hydrogen_bonds_taken_from_them": 2, "ωB97M-V_charge_on_them_e": 0.6, "B3LYP-D4_bonds_to_the_centre_Å": {"carbonyl O of C₅HF₆O₂": [2.483, 2.501], "H₂O": [2.523, 2.565, 2.565, 2.581, 2.594, 2.595]}, "ωB97M-V_chemical_potential_less_that_with_no_outer_waters_kJ_per_mol": -18.7}], "the_first_cluster's_B3LYP-D4_atoms_Å": "Ce 0.000 0.000 0.000; F -1.733 5.358 -1.800; C -2.061 4.103 -1.460; F -2.879 4.172 -0.392; F -2.776 3.579 -2.476; C -0.846 3.199 -1.141; O -1.171 2.043 -0.786; C 0.442 3.733 -1.284; C 1.584 2.964 -1.015; C 2.972 3.605 -1.259; F 3.646 2.908 -2.195; F 3.713 3.568 -0.129; F 2.922 4.882 -1.662; O 1.646 1.785 -0.600; H 0.558 4.759 -1.623; O -2.319 -0.025 1.096; O 1.396 -0.808 -1.940; O 2.131 -0.686 1.284; O 0.028 1.534 2.093; O -1.561 -0.744 -1.895; O -0.227 -2.532 0.516; H -3.039 0.025 0.430; H -2.445 -0.867 1.596; H 1.249 -1.684 -2.361; H 2.379 -0.734 -1.841; H 2.331 -1.648 1.180; H 2.966 -0.197 1.059; H 0.530 1.126 2.837; H -0.882 1.636 2.414; H -2.488 -0.474 -1.716; H -1.561 -1.725 -1.974; H 0.653 -2.951 0.667; H -0.602 -2.974 -0.286; O -1.127 -3.465 -1.869; H -1.674 -4.243 -2.051; H -0.272 -3.593 -2.348; O 5.958 0.109 2.886; H 6.278 -0.805 2.936; H 5.330 0.207 3.648; O 4.446 0.572 0.708; H 5.050 0.409 1.482; H 4.355 1.534 0.631; O -2.277 -2.470 2.343; H -1.469 -2.628 1.800; H -1.968 -2.435 3.261; O 4.097 -0.782 -1.658; H 4.331 -0.300 -0.831; H 4.570 -0.326 -2.394; O 3.624 -3.439 -1.523; H 3.929 -2.496 -1.600; H 4.401 -3.994 -1.689; O 1.331 -3.394 -3.001; H 1.504 -3.487 -3.950; H 2.194 -3.557 -2.545; O 1.663 0.115 3.817; H 1.167 -0.546 4.323; H 1.872 -0.317 2.948; O 4.170 0.441 4.927; H 4.221 1.331 5.309; H 3.253 0.367 4.565; O 5.379 0.540 -3.704; H 5.852 -0.044 -4.318; H 4.751 1.024 -4.263; O -4.038 0.227 -1.078; H -4.220 1.143 -1.342; H -4.879 -0.244 -1.185; O 2.349 -3.360 0.866; H 2.688 -3.989 1.520; H 2.866 -3.505 0.033"}], "run_times": ["a search by a learned potential (OrbMol-v2, with a cheap continuum), with single points by B3LYP-D4 in C-PCM water in PySCF, 3 runs (3 to 31 atoms): 18 to 640 s each on 8 vCPUs (AMD EPYC).", "relaxation of the likeliest forms by B3LYP-D4 in C-PCM water, in PySCF, 4 runs (28 to 31 atoms): 551 to 1,688 s each on 16 vCPUs (AMD EPYC, Intel Xeon).", "a search by a learned potential (OrbMol-v2, with a cheap continuum), with single points and forces by B3LYP-D4 in C-PCM water in PySCF (31 atoms): 680 s on 8 vCPUs (AMD EPYC).", "a search by a learned potential (OrbMol-v2, with a cheap continuum and a closed-shell stand-in for the centre), with single points by B3LYP-D4 in C-PCM water in PySCF (28 atoms): 506 s on 8 vCPUs (AMD EPYC).", "a search by a learned potential (OrbMol-v2, with a cheap continuum and a closed-shell stand-in for the centre), with single points and forces by B3LYP-D4 in C-PCM water in PySCF (28 atoms): 740 s on 8 vCPUs (AMD EPYC).", "relaxation of the likeliest forms by B3LYP-D4 in C-PCM water, in PySCF, 2 runs (14 to 19 atoms): 308 to 372 s each on 8 vCPUs (AMD EPYC).", "relaxation of the likeliest forms by B3LYP-D4 in C-PCM water, in PySCF (3 atoms): 17 s on 4 vCPUs (AMD EPYC).", "vibrations by B3LYP-D4 in C-PCM water, in PySCF (3 atoms): 5 s on 4 vCPUs (AMD EPYC).", "def2-TZVPD single points in PySCF, in four functionals in SMD water, and in ωB97M-V also in C-PCM and a vacuum, 6 runs (3 to 25 atoms): 11 to 1,155 s each on 4 vCPUs (AMD EPYC, Intel Xeon).", "def2-TZVPD single points in PySCF, in four functionals in SMD water, and in ωB97M-V also in C-PCM and a vacuum, 3 runs (28 atoms): 748 to 1,331 s each on 8 vCPUs (AMD EPYC, Intel Xeon).", "vibrations by B3LYP-D4 in C-PCM water, in PySCF, 9 runs (28 to 36 atoms): 1,016 to 2,628 s each on 32 vCPUs (AMD EPYC, Intel Xeon).", "vibrations by B3LYP-D4 in C-PCM water, in PySCF, 3 runs (14 to 25 atoms): 216 to 1,107 s each on 16 vCPUs (AMD EPYC, Intel Xeon).", "a search of outer waters by a learned potential (OrbMol-v2, with a cheap continuum), 10 runs (50 to 72 atoms): 500 to 2,577 s each on 32 vCPUs (AMD EPYC, Intel Xeon).", "relaxation with outer waters by B3LYP-D4 in C-PCM water, in PySCF, 12 runs (61 to 72 atoms): 1,302 to 7,647 s each on 32 vCPUs (AMD EPYC, Intel Xeon).", "a search of outer waters by a learned potential (OrbMol-v2, with a cheap continuum), with a closed-shell stand-in for the centre, 6 runs (61 to 72 atoms): 1,281 to 2,475 s each on 32 vCPUs (AMD EPYC, Intel Xeon).", "def2-TZVPD single points in PySCF, in three functionals in SMD water, 7 runs (50 to 64 atoms): 934 to 1,954 s each on 32 vCPUs (AMD EPYC, Intel Xeon).", "vibrations with outer waters by B3LYP-D4 in C-PCM water, in PySCF, 26 runs (50 to 69 atoms): 1,509 to 6,748 s each on 32 vCPUs (AMD EPYC, Intel Xeon).", "relaxation with outer waters by B3LYP-D4 in C-PCM water, in PySCF, 4 runs (50 atoms): 1,422 to 1,689 s each on 16 vCPUs (AMD EPYC, Intel Xeon).", "a search by a learned potential (OrbMol-v2, with a cheap continuum), with single points by B3LYP-D4 in C-PCM water in PySCF (39 atoms): 1,470 s on 16 vCPUs (AMD EPYC).", "relaxation of the likeliest forms by B3LYP-D4 in C-PCM water, in PySCF, 3 runs (36 to 39 atoms): 7,145 to 8,316 s each on 32 vCPUs (AMD EPYC, Intel Xeon).", "a search by a learned potential (OrbMol-v2, with a cheap continuum), with single points and forces by B3LYP-D4 in C-PCM water in PySCF (39 atoms): 3,762 s on 16 vCPUs (AMD EPYC).", "a search by a learned potential (OrbMol-v2, with a cheap continuum and a closed-shell stand-in for the centre), with single points by B3LYP-D4 in C-PCM water in PySCF (39 atoms): 3,015 s on 16 vCPUs (Intel Xeon).", "a search by a learned potential (OrbMol-v2, with a cheap continuum and a closed-shell stand-in for the centre), with single points and forces by B3LYP-D4 in C-PCM water in PySCF (39 atoms): 4,007 s on 16 vCPUs (AMD EPYC).", "def2-TZVPD single points in PySCF, in four functionals in SMD water, and in ωB97M-V also in C-PCM and a vacuum, 8 runs (30 to 39 atoms): 1,447 to 3,105 s each on 16 vCPUs (AMD EPYC, Intel Xeon).", "def2-TZVPD single points in PySCF, in three functionals in SMD water, 2 runs (69 to 72 atoms): 1,893 to 2,532 s each on 60 vCPUs (AMD EPYC)."]}